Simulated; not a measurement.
{"formula": "MgTaN2", "space_group": "I4_1/amd", "property": "surface energy and work function", "of": {"face": "(1 0 0)", "termination": "MgTaN2, with MgTaN2 at 2.14 Å beneath it as cut"}, "method": {"name": "r²SCAN on a slab", "program": "dft", "known_error": "In our r²SCAN tests, work functions were 0.2 eV too low on average and up to 0.7 (37 faces of 16 crystals), and five elements' mean surface energies within 21% of measurement; compounds' are untested."}, "notes": ["The surface stress is rough: in our test on one face of a metal, it went from 0.8 to 1.9 N/m with the mesh and the thickness.", "The cut breaks 10.5 Mg–N (2.14 Å), 10.5 Ta–N (2.14 Å) and 5.3 Ta–Ta (3.08 Å) bonds per nm², for the two new faces together.", "The slab is bare and stoichiometric. A learned potential (PET-OMat) chose its cut and starting positions, from which r²SCAN relaxed it. A reconstruction may have been missed, and no other thickness was tried.", "The values leave out spin–orbit coupling."], "caution": "The crystal's structure or ground state is in some doubt; see the notes after the results.", "structure": {"origin_choice": 2, "cell": {"a": 4.287, "c": 8.845}, "sites": [["Mg", "4a", 0, 0.75, 0.125], ["Ta", "4b", 0, 0.25, 0.375], ["N", "8e", 0, 0.25, 0.1236]], "relaxed_in": "r²SCAN", "starting_structure": "a calculated one from the Materials Project", "slab": {"atoms": 40, "thickness_A": 10.7, "surface_cell": {"a": 4.29, "b": 8.85, "gamma": 90.0}}}, "values": {"surface_energy_J_per_m2": 1.47, "work_function_eV": 2.22, "tensile_surface_stress_averaged_over_directions_N_per_m": 3.9, "outer_atoms_move_out_from_slab_middle_A": {"Mg": 0.08, "Ta": -0.14, "N": 0.07}}, "ground_state": {"method": "r²SCAN", "program": "dft", "energy_above_hull_meV_per_atom": 72, "magnetic_order": "none"}, "notes_on_the_results": {"notes": ["The remaining notes are on the crystal's structure and ground state.", "Learned potentials relaxed some other structures of this formula and put them higher, and DFT didn't calculate them, so one may still be lower."]}, "run_times": {"this_property": ["The learned potential PET-OMat, first guess at the structure, which DFT may not use (8 atoms): 15 s on 4 vCPUs (AMD EPYC).", "The learned potential PET-OMat, screening and relaxations of candidate slabs, 3 runs (at most 112 atoms): from 29 s (1 face) to 87 s (12 faces) on 16 vCPUs (Intel Xeon), summing to 2.4 min.", "r²SCAN relaxation in a fixed cell, 2 runs (cell with vacuum): 71 s (24 atoms, 81 k-points, 5 steps) and 2.1 min (40 atoms, 45 k-points, 7 steps) on 4 vCPUs (Intel Xeon).", "r²SCAN single point, 4 runs: from 27 s (8 atoms, 2,535 k-points) to 1.9 min (40 atoms, 91 k-points, cell with vacuum) on 4 vCPUs (Intel Xeon 6975P-C), summing to 5.1 min.", "r²SCAN relaxation in a fixed cell (24 atoms, 81 k-points, cell with vacuum, 8 steps): 24 s on 16 vCPUs (AMD EPYC).", "r²SCAN single point (24 atoms, 169 k-points, cell with vacuum): 20 s on 16 vCPUs (AMD EPYC).", "r²SCAN single point (8 atoms, 2,873 k-points): 47 s on 4 vCPUs (AMD EPYC).", "Together these used 88 vCPU-minutes.", "These runs were for 3 cuts of its faces together."]}}